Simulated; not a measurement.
{"molecule": "Nb(O)H", "what": "The cross section and rate for the ionisation of hydridooxoniobium by electrons, with its polarisability, in the gas", "formula": "HNbO", "about": "Each species is calculated as one molecule in vacuum, in its lowest form found. Molecules are chosen to fill series, and some have never been made.", "series": ["The ions of M(O)H, in the gas", "The ions of Nb(O)X, in the gas", "The ions of Nb(O)Hₙ, in the gas"], "method": {"structure": "The lowest form found of the neutral, a triplet, from starts that the learned potential OrbMol-v2 proposed. It was relaxed in ωB97X-D3(BJ), in PySCF.", "cross_section": "The binary-encounter-Bethe (BEB) model of Kim and Rudd (Phys. Rev. A 50, 3954), a formula with no fitted constant, on the binding and kinetic energies of Hartree–Fock orbitals from PySCF 2.15.1. Those are in def2-TZVP. The level with the largest share (98%) of the orbital that ωB97X-D3(BJ)'s ion lacks is moved to ωB97M-V's vertical ionisation energy, as is any that lies above that, and the others keep Hartree–Fock's energies, which are often too deep. The rates depend strongly on those levels, so they're rougher than the peak. It's the total over all the ions that a collision gives, but leaves out excitation followed by autoionisation. Orbitals of like energies are listed together. Atoms beyond Ne have that basis uncontracted, and SBKJC core potentials, after Huo and Kim (Chem. Phys. Lett. 319, 576). Ionisation from those cores is left out.", "on_G₀W₀'s_levels": "The same sum, on ωB97X-D3(BJ)'s orbitals in that basis, with their binding energies from PySCF's G₀W₀ (density-fitted, by analytic continuation), and with no level moved. Each estimates a band of the photoelectron spectrum, without spin–orbit coupling, though beyond about 20 eV a real band often breaks up into satellites. Levels that DFT puts deeper than 40 eV only keep DFT's energies, and are marked so. A level's make-up is Löwdin's, in the free atoms' orbitals. Each spin has levels of its own, which only roughly stand for the ion's multiplets.", "dipole_and_polarisability": "ωB97M-V without its VV10 term, in PySCF, with all electrons in x2c-TZVPPall and diffuse functions. The polarisability is the electronic part alone, from the dipole in small static fields."}, "checks_against_measurements": ["On 1 measured peak cross section of a transition metal's compound, BEB on Hartree–Fock's levels is off by 0.30 Å² (2.0%), but that is too few to judge. BEB on G₀W₀'s levels is off by 9.7%.", "The rates, and the cross sections away from the peak, aren't checked.", "On 23 measured first photoelectron bands of transition metals' compounds (mostly closed shells), G₀W₀ is off by a mean of 0.25 eV (2.6%) and at most 0.7 eV, which passes the limit of 5% that was set beforehand. Their deeper levels aren't checked.", "On 16 measured polarisabilities (of hydrides, halides, three metallocenes and OsO4), ωB97M-V is off by a mean of 0.31 Å³ (3.6%), which passes the limit of 6% that was set beforehand, as do its trends. It had no case like this one, so this counts as unchecked."], "vertical_ionisation_energy_eV": {"ωB97M-V": 7.62, "PBE0-D3(BJ)": 7.75, "r²SCAN-D4": 7.74, "B2GP-PLYP-D3(BJ)": 7.55, "CCSD(T)": 7.59}, "Hartree–Fock_orbitals_[binding_eV,kinetic_eV,electrons]": [[8.2, 25.8, 1, "moved to the ionisation energy"], [10.1, 45.6, 1], [11.2, 25.1, 1], [11.4, 18.5, 1], [12.8, 50.2, 1], [13.1, 48.2, 1], [13.6, 62.6, 1], [13.9, 57.1, 2], [14.1, 65.4, 1], [31.3, 81.4, 1], [32.4, 83.6, 1], [44.2, 46.2, 2], [47.7, 45.3, 3], [48.4, 45.0, 1], [74.6, 30.9, 1], [76.8, 30.5, 1], [559.0, 794.6, 2]], "BEB_cross_section_Å²": {"8 eV": 0.0533, "10 eV": 0.349, "12 eV": 0.796, "15 eV": 1.82, "20 eV": 3.48, "30 eV": 5.37, "50 eV": 6.68, "70 eV": 6.95, "100 eV": 6.75, "200 eV": 5.41, "500 eV": 3.23, "1000 eV": 1.97}, "its_peak": {"eV": 71, "Å²": 6.95}, "BEB_rate_coefficient_for_Maxwellian_electrons_m³_per_s": {"kT = 2 eV": {"value": 4.6e-16, "with_the_methods'_highest_and_lowest_ionisation_energies": [4.3e-16, 4.8e-16]}, "kT = 3 eV": {"value": 2.7e-15, "with_the_methods'_highest_and_lowest_ionisation_energies": [2.6e-15, 2.8e-15]}, "kT = 5 eV": {"value": 1.4e-14, "with_the_methods'_highest_and_lowest_ionisation_energies": [1.3e-14, 1.4e-14]}, "kT = 10 eV": {"value": 5.8e-14, "with_the_methods'_highest_and_lowest_ionisation_energies": [5.7e-14, 5.9e-14]}}, "on_G₀W₀'s_levels": {"G₀W₀_levels_[binding_eV,kinetic_eV,electrons,make-up]": [[7.6, 28.1, 1, "50% Nb 4d, 40% Nb 5s"], [8.0, 44.2, 1, "97% Nb 4d"], [10.4, 20.4, 1, "63% H 1s"], [10.6, 23.6, 1, "57% H 1s, 22% Nb 4d"], [12.3, 63.8, 1, "75% O 2p"], [12.4, 57.2, 5, "72% O 2p, 24% Nb 4d"], [26.9, 84.6, 2, "80% O 2s"], [40.2, 45.7, 2, "99% Nb 4p", "DFT's"], [42.1, 45.1, 3, "96% Nb 4p", "DFT's"], [42.9, 45.0, 1, "90% Nb 4p", "DFT's"], [66.6, 30.9, 2, "97% Nb 4s", "DFT's"], [522.8, 793.8, 2, "100% O 1s", "DFT's"]], "BEB_cross_section_Å²": {"8 eV": 0.0573, "10 eV": 0.522, "12 eV": 1.17, "15 eV": 2.52, "20 eV": 4.34, "30 eV": 6.37, "50 eV": 7.76, "70 eV": 8.01, "100 eV": 7.72, "200 eV": 6.14, "500 eV": 3.63, "1000 eV": 2.21}, "its_peak": {"eV": 70, "Å²": 8.01}, "BEB_rate_coefficient_for_Maxwellian_electrons_m³_per_s": {"kT = 2 eV": 6.5e-16, "kT = 3 eV": 3.7e-15, "kT = 5 eV": 1.8e-14, "kT = 10 eV": 7.1e-14}, "agreement": "Its first level, at 7.58 eV, is 1% below ωB97M-V's vertical ionisation energy. Its peak is 15% above that on Hartree–Fock's levels, and its rate at kT = 3 eV is 36% above theirs."}, "in_ωB97M-V": {"dipole_moment_D": 4.62, "mean_polarisability_Å³": 10.4}, "atoms_in_ωB97X-D3(BJ)_Å": "Nb 0.000 0.000 0.000; O -0.572 -0.066 1.571; H 0.712 -1.600 -0.361", "run_times": ["ωB97X-D3(BJ) relaxations of a neutral species, with its vibrations, and its single points in four functionals and with spin–orbit coupling, and its ions at that structure, its Hartree–Fock orbitals and its dipole in small fields, in PySCF (3 atoms): 256 s on 4 vCPUs (Intel Xeon).", "ωB97X-D3(BJ) single points of a neutral and its cation, with the neutral's Hartree–Fock orbitals and G0W0 levels, in PySCF (3 atoms): 13 s on 4 vCPUs (AMD EPYC)."]}